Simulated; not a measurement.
{"formula": "Sr2Cu5Si3", "space_group": "Ibam", "property": "electric field gradients and quadrupole couplings", "method": {"name": "r²SCAN", "program": "dft", "known_error": "In our tests on 74 crystals, 83 quadrupole couplings of various elements lay typically 10% from the measured ones, and within 25% four times in five, though small ones can be far off."}, "notes": ["The gradients are for atoms at rest. Vzz is the tensor's principal value of largest size. A coupling is the size of eQVzz/h, for the isotope's tabulated quadrupole moment Q (Stone, IAEA, INDC(NDS)-0833, 2021). A site's number counts its element's sites in the structure's order."], "caution": "Some of these results are doubtful; see the notes after them.", "structure": {"cell": {"a": 9.895, "b": 11.68, "c": 5.982}, "sites": [["Sr", "8j", 0.2453, 0.1255, 0], ["Cu", "4a", 0, 0, 0.25], ["Cu", "8g", 0, 0.2499, 0.25], ["Cu", "8j", 0.1316, 0.385, 0], ["Si", "4b", 0.5, 0, 0.25], ["Si", "8j", 0.1217, 0.8724, 0]], "relaxed_in": "r²SCAN", "starting_structure": "a calculated one from the Alexandria database"}, "values": {"sites": {"Sr": {"Vzz_1e21_V_per_m2": 2.07, "asymmetry": 0.44, "isotope": "87Sr", "quadrupole_coupling_size_MHz": 15.2, "highest_NQR_line_MHz": 2.5}, "Cu1": {"Vzz_1e21_V_per_m2": -0.14, "asymmetry": 0.28, "Vzz_axis": "along c", "isotope": "63Cu", "quadrupole_coupling_size_MHz": 0.743, "highest_NQR_line_MHz": 0.376}, "Cu2": {"Vzz_1e21_V_per_m2": 2.92, "asymmetry": 0.37, "Vzz_axis": "at 76° to its shortest bond (to Si)", "isotope": "63Cu", "quadrupole_coupling_size_MHz": 15.5, "highest_NQR_line_MHz": 7.94}, "Cu3": {"Vzz_1e21_V_per_m2": 2.21, "asymmetry": 0.25, "Vzz_axis": "at 65° to its shortest bond (to Si)", "isotope": "63Cu", "quadrupole_coupling_size_MHz": 11.8, "highest_NQR_line_MHz": 5.94}, "Si1": {"Vzz_1e21_V_per_m2": -3.85, "asymmetry": 0.65}, "Si2": {"Vzz_1e21_V_per_m2": 1.0, "asymmetry": 0.56}}}, "ground_state": {"method": "r²SCAN", "program": "dft", "energy_above_hull_meV_per_atom": 74, "magnetic_order": "none"}, "notes_on_the_results": {"notes": ["At Cu1, a coarser mesh of k-points changes the gradient by 7%.", "By Löwdin's projections, Cu1's d orbitals hold 9.68 electrons, and dxy + dx²−y² − (dxz + dyz)/2 − dz² is 0.00, with z along the axis of Vzz; Cu2's d orbitals hold 9.73 electrons, and dxy + dx²−y² − (dxz + dyz)/2 − dz² is −0.04, with z along the axis of Vzz; Cu3's d orbitals hold 9.71 electrons, and dxy + dx²−y² − (dxz + dyz)/2 − dz² is −0.03, with z along the axis of Vzz. These counts move charge from anions to cations, so they compare only between sites with like neighbours, and to about 0.03 electron. A positive imbalance makes Vzz more positive, but uneven p orbitals, which aren't counted, often outweigh it.", "At Sr, Si1 and Si2, a coarser mesh of k-points may change the gradient by up to a quarter, or by 0.04 × 10²¹ V/m² where it is small."]}, "run_times": {"this_property": ["r²SCAN single point with electric field gradients, 2 runs (20 atoms): 32 s (288 k-points) and 49 s (576 k-points) on 16 vCPUs (Intel Xeon).", "r²SCAN single point (20 atoms, 288 k-points): 48 s on 16 vCPUs (Intel Xeon).", "Together these used 34 vCPU-minutes."]}}